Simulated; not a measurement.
{"fragment": "Ti(CH3)", "formula": "TiCH3", "face": "C54-TiSi₂(131)", "about": "Part of a network of reactions for the thermal atomic layer deposition of TiSi2 on itself. The slab was cut from the crystal at rev-vdW-DF2's lattice (a = 4.805, b = 8.267, c = 8.541 Å), and is 7.5 Å thick, with its lowest 50% of atoms held and Si and Ti outermost. In rev-vdW-DF2 its surface energy is 10% above that of the lowest face that was tried, (111), at chemical potentials midway between those of the film's equilibria with its two neighbouring solids. In rev-vdW-DF2's tests of this slab with Cl, CO and an adatom, a finer k-mesh than the energies' moved an energy of adsorption by up to 0.01 eV (0.8%), a wider cell (where the site was the same) by 0.008 eV (0.5%), and more held layers by 0.01 eV (0.7%), where the percentages are of those energies' mean size. By rev-vdW-DF2's static energies this ending would take up more Si even at the film's Si-poor limit, so a lone fragment here binds to a face that would probably be partly covered. The film is taken to be this form of the crystal, though it may grow in another, or be amorphous.", "method": "Plane-wave PAW DFT. rev-vdW-DF2 made the structures and vibrations, from starts that learned potentials proposed, and r²SCAN+rVV10, optB88-vdW and RPBE are single points on those structures. optB88-vdW is close kin to rev-vdW-DF2, so their agreement shows little, and RPBE has no dispersion, so it binds large fragments too weakly. A star marks what is adsorbed. Each fragment is alone in its cell on a clean face, where a film that grows is crowded and rough. Energies are electronic, with no zero-point energy unless they say so. The slab is Ti24Si48, with its lowest 36 atoms held, in a cell of 1.11 nm² by 22.5 Å, with a dipole correction. Its k-mesh is 2×2 shifted for structures and 3×3 shifted for energies, which are extrapolated from a Gaussian smearing of 0.2 eV. Each energy had a search for lower electronic states. rev-vdW-DF2's also tested for a magnet, and the other methods have spin only where it found one. Free molecules and solids were relaxed in rev-vdW-DF2 too, in cells and meshes of their own, and each method has one cutoff for them and the slab. Atoms count as bonded within 1.22 times the sum of their covalent radii plus 0.1 Å, and hollows of different stacking aren't told apart. Wavenumbers are with the slab held still, so by the reduced mass the stretch of a bond to one of its atoms is too low, by up to about half where that atom is much the lighter.", "search": "The learned potential PET-MAD relaxed 40 starts, which were made by docking it at random sites. It then tried 16 changes to the lowest. Another learned potential relaxed 96 more starts. DFT relaxed 5 of the proposed structures.", "known_errors": ["Against 9 binding energies of H, O and small molecules on Ru, Rh and Ir, derived from measurements, the mean absolute error was 0.33 eV (29% of the mean size) in rev-vdW-DF2, 0.49 (43%) in r²SCAN+rVV10, 0.33 (29%) in optB88-vdW and 0.29 (25%) in RPBE. In rev-vdW-DF2, all of them were too strong. RPBE's error is mostly that of NH₃ and two alkanes, which it binds too weakly or not at all. In rev-vdW-DF2, 7 differences between them of over 0.2 eV (0.61 on average) were 25% off, and 100% had the right sign. So rev-vdW-DF2 missed our pass mark (0.2 eV and 25%, with differences under 50% off and 85% right in sign). Trends between faces are barely tested. No measured case had a halogen, a precursor or a large ligand, or was on Mo or a compound.", "In all 26 whole reactions that were checked against tabulated enthalpies (of metal halides, carbonyls and RuO₄), all four methods put the way from the gaseous precursor to the film too far uphill, by a mean 1.6 to 1.9 eV a molecule (47% to 57% of the mean size). Their spread doesn't show this error, and how it's shared among the steps is unknown.", "A random 75 early fragments were searched again, about three times as hard and from another seed. In rev-vdW-DF2 that found a state over 0.1 eV lower (3% of a mean formation energy) in 6 of them, by at most 0.8 eV. The larger ones among them had had about 50 to 65 starts on PET-MAD, where later ones have 112."], "formation_energy_eV": {"reaction": "Ti(solid) + CH4(g) → Ti(CH3)* + 0.5 H2(g)", "rev-vdW-DF2": -0.01, "r²SCAN+rVV10": -0.18, "optB88-vdW": -0.06, "RPBE": 0.35, "range": "0.53 eV, 353% of their mean size (0.17 eV without RPBE)", "signs": "differ, but only by RPBE's"}, "in_rev-vdW-DF2": {"bonded": "Ti to 3 Si and 2 Ti; C to 1 Ti", "bonds_to_the_slab_Å": {"Ti1–Si(s)": [2.46, 2.55, 2.61], "Ti1–Ti(s)": [2.76, 2.99], "C2–Ti(s)": [2.32]}, "own_bonds_Å": {"Ti1–C2": 2.17, "C2–H3": 1.12, "C2–H4": 1.11, "C2–H5": 1.11}, "bader_charge_e": 0.5, "bader_charges_e": {"Ti1": 1.08, "C2": -0.58, "H3": -0.02, "H4": -0.0, "H5": 0.02}, "work_function_eV": {"clean": 4.38, "with_it": 3.96}, "d_band_centre_of_the_bonded_atoms_when_clean_eV": 0.95, "moment_of_the_cell_μB": 0.95, "largest_move_of_a_slab_atom_Å": 0.26, "wavenumbers_cm-1": "114 140 169 204 217 252 359 482 518 1149 1343 1362 2802 2882 2909", "poses_and_their_eV_above_it_on_the_structures_mesh": [["Ti to 3 Si and 2 Ti; C to 1 Ti", 0.0], ["Ti to 4 Si and 2 Ti; C to 1 Ti", 0.03], ["Ti to 3 Si and 2 Ti; C to 1 Ti", 0.08], ["Ti to 2 Si and 3 Ti; C to 1 Ti", 0.33]], "structure_Å": "Ti1 0.00 0.00 1.35; C2 -0.97 -1.69 2.31; H3 -0.02 -1.82 2.89; H4 -1.66 -1.05 2.90; H5 -1.43 -2.70 2.31; Si(s) 0.98 -0.95 -0.69; Si(s) -1.82 0.37 -0.47; Si(s) -0.08 2.27 0.20; Ti(s) 2.42 1.07 -0.04; Ti(s) -1.22 -2.10 0.04"}, "run_times": ["a search for a fragment's poses with the learned potential PET-MAD (77 atoms): 251 s on 16 vCPUs (Intel Xeon).", "relaxations with a learned potential, and not DFT (77 atoms): 10 s on one shared H100.", "rev-vdW-DF2 relaxation of a slab, 6 runs (72 to 77 atoms): 31 to 227 s each on 16 vCPUs (AMD EPYC, Intel Xeon).", "rev-vdW-DF2 single point on a slab, with a search for lower electronic states, 4 runs (72 to 77 atoms): 17 to 439 s each on 16 vCPUs (AMD EPYC, Intel Xeon).", "r²SCAN+rVV10 single point on a slab, with a search for lower electronic states, 2 runs (72 to 77 atoms): 97 to 473 s each on 16 vCPUs (AMD EPYC, Intel Xeon).", "optB88-vdW single point on a slab, with a search for lower electronic states, 2 runs (72 to 77 atoms): 41 to 302 s each on 16 vCPUs (AMD EPYC, Intel Xeon).", "RPBE single point on a slab, with a search for lower electronic states, 2 runs (72 to 77 atoms): 38 to 323 s each on 16 vCPUs (Intel Xeon).", "rev-vdW-DF2 force constants of an adsorbate by finite differences in the DFT code (77 atoms): 566 s on 16 vCPUs (AMD EPYC)."]}